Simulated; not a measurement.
{"formula": "YAlO3", "space_group": "Pnma", "property": "thermal expansion", "method": {"name": "the quasi-harmonic approximation to first order (Grüneisen's relation), by finite displacements in r²SCAN", "program": "The DFT code for the forces and stresses, with our own scripts for the phonons and their sums", "known_error": "In our test of r²SCAN on 31 insulators without moments, mostly simple and all bonded in three dimensions, the mean coefficient near 300 K was typically 9% from the measured one, and nine in ten were within 20%, while the seven whose axes were compared, all uniaxial, were typically 1 × 10⁻⁶/K off along an axis and 4 at worst, which a crystal that expands more may exceed."}, "notes": ["The phonons are frozen waves at 4 special wavevectors, in supercells of up to 40 atoms, with the crystal pulled and pushed by up to 0.8%.", "The modes and the stiffness are kept as at 0 K, so above 300 K a real crystal's coefficient usually rises further than these do.", "The full quasi-harmonic approximation, which lets the crystal soften as it swells and here, as a simplification, takes each frequency as a straight line in the strain, tends to overshoot in insulators.", "The listed modes are at the volume of 0 K, and their Grüneisen parameters are for pressure from all sides. A single mode's is less sure than a group's, above all at a low frequency.", "Left out are defects, melting and other changes of phase, and any anharmonicity beyond the modes' shift with strain.", "A mean coefficient is over the directions, and at one temperature unless a range is named. The bulk moduli are Reuss's bound. Those at 0 and 300 K are the static lattice's at those temperatures' volumes, so they have only the softening that comes from swelling. The modes are grouped by frequency, and their Grüneisen parameters are weighted by heat capacity. Those, the thermal pressures and any compliances are at the volume of 0 K with zero-point motion, and the mean coefficient is the thermal pressure over three times the modulus there.", "Wavevectors q are in the reciprocal axes of the conventional cell.", "The remaining notes are on the crystal's structure and ground state.", "The gap in r²SCAN is typically 20 to 30% too narrow, by our tests."], "values": {"mean_linear_expansion_at_300_K_1e-6_per_K": 6.9, "expansion_by_axis_at_300_K_1e-6_per_K": {"a": 2.9, "b": 8.8, "c": 8.8}, "thermal_pressure_by_axis_at_300_K_MPa_per_K": {"a": 3.2, "b": 4.7, "c": 5.0}, "compliances_at_0_K_per_TPa": {"S11": 4.14, "S22": 3.81, "S33": 3.31, "S12": -1.25, "S13": -0.9, "S23": -1.01}, "mean_linear_expansion_by_temperature_1e-6_per_K": {"100 K": 2.0, "200 K": 5.0, "300 K": 6.9, "400 K": 7.8, "500 K": 8.4, "700 K": 8.9, "1000 K": 9.2, "1300 K": 9.3}, "mean_linear_expansion_from_300_to_1000_K_1e-6_per_K": 8.6, "fully_quasi_harmonic_expansion_at_300_K_1e-6_per_K": 7.1, "mean_gruneisen_parameter_at_300_K": 1.42, "mean_frequency_by_third_of_the_modes_cm-1": {"lowest": 200, "middle": 406, "highest": 597}, "gruneisen_parameter_by_third_of_the_modes": {"lowest": 1.3, "middle": 1.5, "highest": 1.5}, "part_of_mean_expansion_by_third_of_the_modes_1e-6_per_K": {"lowest": 2.7, "middle": 2.4, "highest": 1.8}, "thermal_pressure_at_300_K_MPa_per_K": 4.2, "zero_point_swelling_percent_of_volume": 0.84, "volume_at_300_K_Å3_per_atom": 10.29, "density_at_300_K_g_per_cm3": 5.29, "static_bulk_modulus_GPa": 209, "bulk_modulus_at_0_K_GPa": 203, "bulk_modulus_at_300_K_GPa": 201, "heat_capacity_at_constant_pressure_at_300_K_J_per_K_mol_atoms": 18.3, "specific_heat_at_300_K_J_per_g_K": 0.559, "calculated_wavevectors": [{"at": "q = (0, 1/2, 0)", "percent_of_zone": 25.0, "modes_as_cm-1_and_gruneisen_parameter": [[105, 1.1], [105, 1.1], [110, 0.6], [110, 0.6], [153, 2.1], [153, 2.1], [160, 1.6], [160, 1.6], [184, 1.53], [184, 1.53], [191, 1.37], [191, 1.37], [234, 1.81], [234, 1.81], [240, 0.92], [240, 0.92], [274, 1.06], [274, 1.06], [307, 0.68], [307, 0.68], [313, 1.39], [313, 1.39], [351, 1.36], [351, 1.36], [368, 1.4], [368, 1.4], [404, 1.23], [404, 1.23], [405, 1.31], [405, 1.31], [417, 1.5], [417, 1.5], [431, 1.54], [431, 1.54], [442, 2.39], [442, 2.39], [453, 1.61], [453, 1.61], [469, 2.04], [469, 2.04], [476, 1.24], [476, 1.24], [530, 2.44], [530, 2.44], [543, 1.14], [543, 1.14], [543, 0.98], [543, 0.98], [568, 0.93], [568, 0.93], [609, 1.81], [609, 1.81], [622, 1.14], [622, 1.14], [633, 1.79], [633, 1.79], [723, 1.59], [723, 1.59], [730, 1.37], [730, 1.37]]}, {"at": "q = (1/2, 1/2, 0)", "percent_of_zone": 25.0, "modes_as_cm-1_and_gruneisen_parameter": [[119, 1.3], [119, 1.3], [119, 1.3], [119, 1.3], [139, 1.5], [139, 1.5], [139, 1.5], [139, 1.5], [184, 1.23], [184, 1.23], [184, 1.23], [184, 1.23], [261, 1.58], [261, 1.58], [261, 1.58], [261, 1.58], [284, 1.4], [284, 1.4], [284, 1.4], [284, 1.4], [348, 1.44], [348, 1.44], [348, 1.44], [348, 1.44], [366, 1.52], [366, 1.52], [366, 1.52], [366, 1.52], [421, 1.29], [421, 1.29], [421, 1.29], [421, 1.29], [446, 1.24], [446, 1.24], [446, 1.24], [446, 1.24], [481, 1.57], [481, 1.57], [481, 1.57], [481, 1.57], [495, 1.72], [495, 1.72], [495, 1.72], [495, 1.72], [560, 1.9], [560, 1.9], [560, 1.9], [560, 1.9], [575, 1.68], [575, 1.68], [575, 1.68], [575, 1.68], [609, 0.85], [609, 0.85], [609, 0.85], [609, 0.85], [733, 1.57], [733, 1.57], [733, 1.57], [733, 1.57]]}, {"at": "q = (0, 1/2, 1/2)", "percent_of_zone": 25.0, "modes_as_cm-1_and_gruneisen_parameter": [[124, 0.3], [124, 0.3], [136, 1.0], [136, 1.0], [141, 1.3], [141, 1.3], [154, 1.7], [154, 1.7], [163, 1.9], [163, 1.9], [179, 1.44], [179, 1.44], [251, 1.52], [251, 1.52], [261, 1.63], [261, 1.63], [288, 1.39], [288, 1.39], [304, 0.98], [304, 0.98], [328, 1.68], [328, 1.68], [329, 0.81], [329, 0.81], [368, 1.43], [368, 1.43], [374, 1.32], [374, 1.32], [403, 1.41], [403, 1.41], [431, 1.8], [431, 1.8], [434, 1.41], [434, 1.41], [452, 0.9], [452, 0.9], [472, 1.78], [472, 1.78], [472, 1.79], [472, 1.79], [490, 1.9], [490, 1.9], [498, 1.15], [498, 1.15], [541, 1.92], [541, 1.92], [559, 1.92], [559, 1.92], [562, 2.21], [562, 2.21], [582, 1.42], [582, 1.42], [624, 0.88], [624, 0.88], [631, 0.9], [631, 0.9], [729, 1.59], [729, 1.59], [737, 1.55], [737, 1.55]]}, {"at": "q = (1/2, 1/2, 1/2)", "percent_of_zone": 25.0, "modes_as_cm-1_and_gruneisen_parameter": [[122, 1.2], [122, 1.2], [122, 1.2], [122, 1.2], [143, 1.6], [143, 1.6], [143, 1.6], [143, 1.6], [183, 0.88], [183, 0.88], [183, 0.88], [183, 0.88], [291, 1.33], [291, 1.33], [291, 1.33], [291, 1.33], [302, 1.4], [302, 1.4], [302, 1.4], [302, 1.4], [318, 1.31], [318, 1.31], [318, 1.31], [318, 1.31], [377, 1.48], [377, 1.48], [377, 1.48], [377, 1.48], [393, 1.62], [393, 1.62], [393, 1.62], [393, 1.62], [434, 1.49], [434, 1.49], [434, 1.49], [434, 1.49], [485, 1.52], [485, 1.52], [485, 1.52], [485, 1.52], [496, 1.59], [496, 1.59], [496, 1.59], [496, 1.59], [546, 1.82], [546, 1.82], [546, 1.82], [546, 1.82], [605, 1.91], [605, 1.91], [605, 1.91], [605, 1.91], [638, 0.84], [638, 0.84], [638, 0.84], [638, 0.84], [706, 1.55], [706, 1.55], [706, 1.55], [706, 1.55]]}]}, "measured": ["The measured bulk modulus is 192 GPa, from the unit cell's compression (quoted by Ardit, Journal of Physics and Chemistry of Solids, 2015).", "Measured: bulk modulus 204 GPa (room-temperature measured value quoted from Poirier).", "Measured: bulk modulus 200.4 GPa.", "Measured: density 5.35 g/cm³ (perovskite, from unit-cell volume).", "Measured: density 5.35 g/cm³ (orthorhombic perovskite).", "Measured: heat capacity 91.3 J/(mol K) (298 K, quoted from Aggarwal et al.).", "Measured: linear thermal expansion coefficient 8.2 10⁻⁶/K.", "Measured: linear thermal expansion coefficient 9 10⁻⁶/K (perovskite, single crystal).", "Measured on YAlO3 (P63/mmc): volume 12.34 Å³/atom (diffraction)."], "structure": {"cell": {"a": 5.326, "b": 7.378, "c": 5.18}, "sites": [["Y", "4c", 0.0528, 0.25, 0.4879], ["Al", "4a", 0, 0, 0], ["O", "4c", 0.4783, 0.25, 0.584], ["O", "8d", 0.2066, 0.5443, 0.7063]], "relaxed_in": "r²SCAN", "starting_structure": "a calculated one from the Materials Project"}, "ground_state": {"method": "r²SCAN", "program": "dft", "energy_above_hull_meV_per_atom": 0, "magnetic_order": "none"}, "notes_on_the_results": {"notes": ["As a check, a set that samples the zone more coarsely (one special wavevector, in a supercell of 40 atoms) gives a mean coefficient of 6.8 × 10⁻⁶/K and a mean Grüneisen parameter of 1.42, both at 300 K. Along an axis the two sets' coefficients differ by up to 0.6 × 10⁻⁶/K. Both sets were chosen by the learned potentials PET-OMAD and PET-MAD, which give 7.3 and 7.5 × 10⁻⁶/K for the mean coefficient at 300 K, on structures that the potentials relaxed and DFT didn't.", "In the coarser set of wavevectors, the Grüneisen parameters of the groups of modes differ by up to 0.06, and their mean frequencies by up to 1%.", "No mode at these wavevectors has a negative Grüneisen parameter.", "In DFT the crystal has no imaginary mode at the wavevectors that were calculated for these numbers, near the volume that zero-point motion gives it. It is stable throughout the zone in the learned potentials PET-OMAD, PET-MAD and PET-OMat, on structures that the potentials relaxed and DFT didn't.", "A separate calculation of its harmonic spectrum, by frozen waves, found no imaginary mode at its own wavevectors."]}, "run_times": {"this_property": ["The learned potential PET-OMAD, relaxation, and quasi-harmonic phonons in supercells (20-atom unit cell): 3.0 min on 4 vCPUs (Intel Xeon).", "The learned potential PET-MAD, relaxation, and quasi-harmonic phonons in supercells (20-atom unit cell): 4.8 min on 4 vCPUs (Intel Xeon).", "The learned potential PET-OMat, relaxation, and quasi-harmonic phonons in supercells (20-atom unit cell): 3.5 min on 4 vCPUs (AMD EPYC).", "r²SCAN single point, 21 runs (20 atoms, 120 k-points): 7 to 14 s each on 4 vCPUs, summing to 3.8 min.", "r²SCAN single point, 9 runs (20 atoms, 120 k-points): 10 to 18 s each on 4 vCPUs (AMD EPYC), summing to 2.1 min.", "r²SCAN single point, 246 runs (40 atoms): from 9 s (3×3×3 k-mesh) to 20 s (30 k-points) on 16 vCPUs (AMD EPYC), summing to 58 min.", "Together these used 17 vCPU-hours."]}}